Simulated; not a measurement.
{"formula": "Ra2HOAt", "space_group": "C2/m", "property": "refractive index and optical absorption", "method": {"name": "r²SCAN with spin–orbit coupling, by independent particles, with the shift that would give HSE06's gap without the coupling, and without excitons, local fields or phonons", "program": "dft", "known_error": "In our tests it missed 15 measured gaps of compounds of Tl, Pb or Bi by 0.4 eV on average, mostly too low, and eight refractive indices were 4% too high."}, "notes": ["Each transition is smeared by 0.1 eV, which limits how well an onset is placed.", "The remaining notes are on the crystal's structure and ground state.", "Nearly all the compounds of At and Ra from which the hull is built are copies of like elements' compounds, so a missing competing phase is likelier than usual.", "Spin–orbit coupling, left out unless a result names it, is strong in At. In our r²SCAN tests it raised four astatides' formation energies by 0.2 eV per At atom, lowered KAtF₄'s by as much, and narrowed the astatides' gaps by up to 0.9 eV.", "The gap in r²SCAN+rVV10 is typically 20 to 30% too narrow, by our tests."], "structure": {"cell": {"a": 14.638, "b": 4.487, "c": 10.971, "beta": 119}, "sites": [["Ra", "4i", 0.0395, 0, 0.3044], ["Ra", "4i", 0.3508, 0, 0.9445], ["O", "4i", 0.4667, 0, 0.825], ["H", "4i", 0.1488, 0, 0.9265], ["At", "4i", 0.3307, 0, 0.3615]], "relaxed_in": "r²SCAN+rVV10", "starting_structure": "a guess, made by putting other elements into another crystal's structure, with its cell estimated from like compounds, by learned potentials and a fit to DFT's volumes"}, "values": {"refractive_index_at_long_wavelengths": 2.02, "electronic_permittivity": 4.08, "refractive_index_at_589_nm": 2.1, "refractive_index_at_589_nm_by_polarisation": {"at 23° from a": 2.08, "at 52° from c": 2.11, "along b": 2.11}, "birefringence_at_long_wavelengths": 0.034, "birefringence_at_589_nm": 0.039, "abbe_number": 17, "onset_of_direct_absorption_at_1_per_μm_eV": 3.54, "onset_above_band_gap_eV": 0.07, "onset_of_direct_absorption_at_10_per_μm_eV": 3.96, "direct_absorption_at_589_nm_per_μm": 0, "efficiency_of_an_ideal_solar_cell_0.5_μm_thick_by_direct_absorption_percent": 1.1}, "ground_state": {"method": "r²SCAN+rVV10", "program": "dft", "energy_above_hull_meV_per_atom": 0, "magnetic_order": "none"}, "notes_on_the_results": {"notes": ["Every transition is moved up by 0.49 eV, which without the coupling would make the least direct gap 3.77 eV, as in HSE06. The coupling narrows r²SCAN's least direct gap by 0.29 eV, to 2.98 eV, which the shift makes 3.48 eV. The band gap is taken as 3.48 eV too, since the change in r²SCAN's would leave the one in HSE06 at 3.52 eV, above that direct gap.", "Some polarisation reaches 1 per μm at 3.49 eV, and at 3.70 eV all of them do, a spread of 0.22 eV. The first polarisation lies nearly perpendicular to the ab plane and the last along a, 87° apart.", "Up to 10 eV, the mean ε₂, smoothed by 0.1 eV, has a peak of 5.2 at 5.9 eV.", "Without the coupling, by the same functional and shift, absorption would reach 1 per μm at 3.89 eV, which is 0.27 eV above its band gap of 3.62 eV; the spread between polarisations would be 0.19 eV; the index at 589 nm would be 2.06; the Abbe number would be 19.9; a film's efficiency would be 0.2%.", "HSE06's own gap with the coupling is 3.31 eV, where this spectrum takes 3.48."]}, "run_times": {"this_property": ["r²SCAN single point, 2 runs (10 atoms): 27 s (30 k-points) and 56 s (120 k-points) on 4 vCPUs (Intel Xeon).", "r²SCAN single point with band energies (10 atoms, 30 k-points, bands at 91 k-points): 20 s on 16 vCPUs (Intel Xeon).", "r²SCAN single point with band energies (10 atoms, 30 k-points, bands at 39 k-points): 43 s on 4 vCPUs (Intel Xeon).", "HSE06 single point with band energies (10 atoms, 24 k-points, bands at 7 k-points): 49 s on 16 vCPUs (Intel Xeon).", "r²SCAN+SOC single point with band energies (10 atoms, 30 k-points, with a search for the band edges over many further k-points): 2.8 min on 16 vCPUs (AMD EPYC).", "r²SCAN+SOC single point with independent-particle optics (10 atoms, 36 k-points, 972-point k-mesh for the optics, 150 empty bands): 32 min on 32 vCPUs (Intel Xeon).", "r²SCAN single point with independent-particle optics (10 atoms, 36 k-points, 972-point k-mesh for the optics, 75 empty bands): 4.9 min on 16 vCPUs (Intel Xeon).", "r²SCAN single point with independent-particle optics (10 atoms, 81 k-points, 75 empty bands, k·p interpolation between the k-points): 20 min on 4 vCPUs (Intel Xeon).", "Together these used 21 vCPU-hours."]}}